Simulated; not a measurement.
{"formula": "Cu4Al", "space_group": "P2_13", "property": "electric field gradients and quadrupole couplings", "method": {"name": "r²SCAN", "program": "dft", "known_error": "In our tests on 74 crystals, 83 quadrupole couplings of various elements lay typically 10% from the measured ones, and within 25% four times in five, though small ones can be far off."}, "notes": ["The gradients are for atoms at rest. Vzz is the tensor's principal value of largest size. A coupling is the size of eQVzz/h, for the isotope's tabulated quadrupole moment Q (Stone, IAEA, INDC(NDS)-0833, 2021). A site's number counts its element's sites in the structure's order.", "The remaining notes are on the crystal's structure and ground state.", "A real form can lie above another if it is made at high pressure or temperature. DFT can also misrank two forms, as r²SCAN puts rutile above anatase, and hcp Co above bcc."], "caution": "Some of these results are doubtful; see the notes after them.", "values": {"sites": {"Cu1": {"Vzz_1e21_V_per_m2": -1.8, "asymmetry": 0.0, "Vzz_axis": "along ⟨111⟩", "isotope": "63Cu", "quadrupole_coupling_size_MHz": 9.57, "highest_NQR_line_MHz": 4.78}, "Cu2": {"Vzz_1e21_V_per_m2": 1.47, "asymmetry": 1.0, "isotope": "63Cu", "quadrupole_coupling_size_MHz": 7.82, "highest_NQR_line_MHz": 4.51}, "Al": {"Vzz_1e21_V_per_m2": 0.46, "asymmetry": 0.0, "isotope": "27Al", "quadrupole_coupling_size_MHz": 1.62, "highest_NQR_line_MHz": 0.485}}}, "structure": {"cell": {"a": 6.247}, "sites": [["Cu", "4a", 0.0587, 0.0587, 0.0587], ["Cu", "12b", 0.0493, 0.8748, 0.7023], ["Al", "4a", 0.6899, 0.6899, 0.6899]], "relaxed_in": "r²SCAN", "starting_structure": "a calculated one from the Materials Project"}, "ground_state": {"method": "r²SCAN", "program": "dft", "energy_above_hull_meV_per_atom": 39, "magnetic_order": "none"}, "notes_on_the_results": {"notes": ["By Löwdin's projections, Cu1's d orbitals hold 9.75 electrons, and dxy + dx²−y² − (dxz + dyz)/2 − dz² is −0.03, with z along the axis of Vzz; Cu2's d orbitals hold 9.77 electrons, and dxy + dx²−y² − (dxz + dyz)/2 − dz² is −0.04, with z along the axis of Vzz. These counts move charge from anions to cations, so they compare only between sites with like neighbours, and to about 0.03 electron. A positive imbalance makes Vzz more positive, but uneven p orbitals, which aren't counted, often outweigh it.", "At Al, a coarser mesh of k-points may change the gradient by up to a quarter, or by 0.04 × 10²¹ V/m² where it is small.", "Where the asymmetry is near 1, Vzz's sign and axis say little.", "The remaining notes are on the crystal's structure and ground state.", "Another structure of this formula, one built by analogy with a form of CuAu₃Al, in space group P2_1/m, lies 38 meV per atom below the crystal."]}, "run_times": {"this_property": ["r²SCAN single point with electric field gradients (20 atoms, 864 k-points): 22 s on 16 vCPUs (AMD EPYC).", "r²SCAN single point with electric field gradients (20 atoms, 432 k-points): 74 s on 4 vCPUs (Intel Xeon).", "r²SCAN single point (20 atoms, 432 k-points): 2.1 min on 4 vCPUs (Intel Xeon).", "Together these used 19 vCPU-minutes."]}}